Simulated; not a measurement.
{"formula": "InBF4", "space_group": "Pnma", "property": "vacancy", "of": {"defect": "In vacancy", "charge": 0}, "method": {"name": "r²SCAN supercell, relaxed in a fixed cell", "program": "dft", "known_error": "In 25 pure metals the vacancy's energy was 0.3 eV from the measured one on average and up to 1.1 eV off, and five vacancies other than O's in compounds with a gap were 0.2 to 1.1 eV too low; no alloy or metallic compound was checked, and of magnetic compounds only two oxides, whose O vacancies were 0.3 and 0.9 eV too high."}, "notes": ["Only the neutral defect was calculated, though in a crystal with a gap a charged one may cost less.", "The remaining notes are on the crystal's structure and ground state.", "The gap of a halide in r²SCAN is typically 25 to 35% too narrow, by our tests."], "structure": {"cell": {"a": 9.054, "b": 5.606, "c": 7.282}, "sites": [["In", "4c", 0.184, 0.25, 0.1697], ["B", "4c", 0.0694, 0.25, 0.6844], ["F", "4c", 0.1858, 0.25, 0.557], ["F", "4c", 0.4333, 0.25, 0.9038], ["F", "8d", 0.0821, 0.0458, 0.7967]], "relaxed_in": "r²SCAN", "starting_structure": "a measured one from the Crystallography Open Database"}, "values": {"formation_energy_with_its_atom_put_in_its_element_eV": null, "element_as": null, "change_of_net_moment_muB": null}, "ground_state": {"method": "r²SCAN", "program": "dft", "energy_above_hull_meV_per_atom": 0, "magnetic_order": "none"}, "notes_on_the_results": {"notes": ["Its energy isn't settled. Of the 55 atoms over 5.0 Å away, it moves 2 by more than the 0.5 Å that is allowed. The largest such move is F's 0.71 Å, so the supercell may be too small for it, or the crystal unstable. In a supercell of 96 atoms that repeats every 11.6 Å, the calculation gave 1.94 eV for the vacancy, against tetragonal In (space group I4/mmm). The cell's net moment changed by 1.00 μB. A lone vacancy's energy in this crystal may be very different, so nothing here counts as a value. A learned potential (PET-OMat) gave DFT its first guess."]}, "run_times": {"this_property": ["The learned potential PET-OMat, relaxations of a supercell with a vacancy (95 atoms, 1 defect position): 3.1 min on 16 vCPUs (Intel Xeon).", "r²SCAN relaxation in a fixed cell, 5 runs (4 k-points): from 39 s (96 atoms, 7 steps) to 1.7 min (95 atoms, 17 steps) on 16 vCPUs (AMD EPYC), summing to 7.4 min.", "r²SCAN single point, 7 runs (95 atoms, spin-polarised): from 31 s (4 k-points) to 86 s (16 k-points) on 16 vCPUs, summing to 6.2 min.", "r²SCAN single point, 2 runs (24 atoms): 9 s (16 k-points) and 20 s (64 k-points) on 4 vCPUs (AMD EPYC).", "Together these used 4.5 vCPU-hours.", "Its runs, timed or not, include those on the perfect crystal, but not any shared ones behind its element's energy."]}}